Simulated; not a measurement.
{"formula": "Sc3Zn2Al2", "space_group": "C2/m", "property": "Bader charges", "method": {"name": "r²SCAN, with Bader's analysis of the density", "program": "our DFT code", "known_error": "In our tests on over 100 crystals, our DFT code's and VASP's mean charges of an element differed by 0.01 e in the median, and by about 0.3 e at most, in perchlorates, where our DFT code's match a calculation with all the electrons."}, "notes": ["A Bader charge is not an oxidation state: in a salt it's usually smaller, and in an alloy it also counts how the atoms share the space.", "Our own script averages the atoms' charges, and gives any maximum of the density on a bond between two like atoms of a non-metal or metalloid to those atoms.", "Electrons between the atoms, as in an electride, count as an atom's unless the density has a maximum there."], "values": {"mean_charges_e": {"Sc": 1.32, "Zn": -1.3, "Al": -0.68}, "mean_basin_volumes_Å3": {"Sc": 12.8, "Zn": 21.4, "Al": 23.3}}, "structure": {"cell": {"a": 9.608, "b": 4.508, "c": 5.92, "beta": 94.91}, "sites": [["Sc", "2a", 0, 0, 0], ["Sc", "4i", 0.3787, 0, 0.2945], ["Zn", "4i", 0.1157, 0, 0.4378], ["Al", "4i", 0.3147, 0, 0.7972]], "relaxed_in": "r²SCAN", "starting_structure": "a calculated one from the Alexandria database"}, "ground_state": {"method": "r²SCAN", "program": "our DFT code", "energy_above_hull_meV_per_atom": 68, "magnetic_order": "none"}, "run_times": {"this_property": ["Our DFT code, r²SCAN single point with Bader charges (7 atoms, 756 k-points): 11 s on 16 vCPUs (Intel Xeon)."]}}